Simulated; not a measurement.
{"material": "Fd-3m Ti₂C(111) on P6₃/mmc Ti₂AlC(0001)", "family": "joints between two conductors", "design": {"substrate": "Ti2AlC", "film": "Ti2C", "fit": 1}, "method": "One abrupt interface between two stoichiometric slabs in vacuum, at 0 K, with the film strained to the substrate. Indices are on the axes of each space group's standard setting. Each crystal was relaxed beforehand in r²SCAN+rVV10 in VASP. The learned potential PET-MAD ranked its faces and endings, and with D3 chose the arrangement, and but for magnetic metals and some other magnets set the film's thinning and inner displacements and each slab's far face, which DFT holds as they are. r²SCAN+rVV10 in our DFT code (PAW, 480 eV, dipole correction) relaxed up to 6 Å on each side of the interface, and the same atoms of each slab alone, for up to three pairs of endings. The values are those of the pair with the highest work of separation less the cost of its two cuts, which is the potential's less what the bare slabs gain in DFT.", "check_against_measurements": {"summary": "The works were compared with published values for 30 pairs. The 6 pairs of solid elements, whose values rest on estimated surface energies, were 0.27 J/m² off (root mean square), but the 24 of a metal on a carbide, nitride or boride, mostly measured as liquid drops and then raised by 28% (the median by which the solid metals' calculated surface energies exceed their liquids' measured surface tensions), were 1.3 J/m² too high on average, and their differences hardly beat predicting none (1.15 against 1.26 J/m²). The work functions of 41 faces, nearly all of elements, were 0.31 eV off, and 0.11 eV too low on average. Works between other compounds, and the distance, are unchecked. About a fifth of the library was added after this comparison: most of its magnets, ordered alloys and semimetals, every crystal of over 24 atoms, and those with Pr, Nd or a noble gas.", "properties": {"work of separation": {"bar": "missed, with an error in a change of 1.18 J/m², against a bar of 0.45 and 1.44 for predicting no change", "least_change_taken_as_resolved": "1.45 J/m²"}, "contact potential": {"bar": "missed, with an error in a change of 0.41 eV, against a bar of 0.30 and 0.82 for predicting no change", "least_change_taken_as_resolved": "0.45 eV"}}}, "warnings": ["Nothing tests how far the two crystals would react in time, or whether this interface could be grown. Other faces, endings or oxygen contents can give very different values."], "substrate": {"formula": "Ti2AlC", "space_group": "P6_3/mmc", "lattice_lengths_A": [3.052, 3.052, 13.682], "face": "(0001)", "cells_in_the_ending": 1, "outer_planes_before_relaxing": "Ti, C at 1.1 Å, Ti at 2.3 Å", "on_the_relaxed_bare_face": "each element's outermost atom lies at a depth of 0.0 Å for Ti, 1.1 Å for C and 4.6 Å for Al", "bare_work_function_eV": 4.82}, "film": {"formula": "Ti2C", "space_group": "Fd-3m", "lattice_lengths_A": [8.612, 8.612, 8.612], "face": "(111)", "cells_in_the_ending": 1, "outer_planes_before_relaxing": "C, Ti₄ at 1.3 Å, C₃ at 2.5 Å", "on_the_relaxed_bare_face": "each element's outermost atom lies at a depth of 0.0 Å for C and 1.1 Å for Ti", "note": "The lattice lengths are the unstrained crystal's, and the bare levels the strained film's.", "bare_work_function_eV": 5.09}, "fit": "1 cell of Ti₂C(111) on 4 of Ti₂AlC(0001), with [1-10] along [11-20], in 32.3 Å² and 68 atoms; the film is strained by +0.2% and +0.2% in the plane and +0.0% along its normal", "values": {"work_of_separation_J_per_m2": 5.72, "shortest_distance_across_A": 2.15, "contact_potential_eV": 0.27}, "standard_errors": {}, "definitions": {"work_of_separation_J_per_m2": "The energy to part the interface into two relaxed slabs, with the film still strained.", "shortest_distance_across_A": "The shortest distance between an atom of the substrate and one of the film.", "contact_potential_eV": "The film's work function less the substrate's, on the bare faces that join."}, "search": ["the learned potential PET-MAD, with D3's dispersion, relaxed 64 placings of 4 pairs of endings, and has a work of separation of 5.94 J/m² for this one", "Ti₂AlC ends, before relaxing and in one cell of its face, in Ti, C at 1.1 Å, Ti at 2.3 Å", "Ti₂C ends, before relaxing and in one cell of its face, in C, Ti₄ at 1.3 Å, C₃ at 2.5 Å"], "other_endings": ["in the same DFT with Ti₂AlC ending in Al, Ti at 2.3 Å and Ti₂C ending in Ti₄, C₃ at 1.2 Å, Ti₄ at 2.4 Å, which ranks 1.13 J/m² behind: contact potential +0.50 eV and work of separation 4.62 J/m², with a bare work function of 4.27 eV for Ti₂AlC, a bare work function of 4.77 eV for Ti₂C and Ti–Al nearest across (its joined cell's furthest atom, of Ti, moved 0.05 Å)", "in the same DFT with Ti₂C ending in Ti₄, C₃ at 1.2 Å, Ti₄ at 2.4 Å, which ranks 1.22 J/m² behind: contact potential −0.06 eV and work of separation 4.51 J/m², with a bare work function of 4.77 eV for Ti₂C and Ti–Ti nearest across (its joined cell's furthest atom, of Ti, moved 0.04 Å)"], "bonding": "shortest distance across 2.15 Å (C–Ti, the film's atom first); contacts within 1.17 times their covalent radii and 0.7 Å of both atoms' shortest: C–Ti 9.3 per nm² at 2.15 Å, Ti–Ti 9.3 per nm² at 3.17–3.19 Å", "structure": {"cell_A": [[6.104, 0.0, 0.0], [-3.052, 5.286, 0.0], [0.0, 0.0, 40.32]], "symbols": "Al Ti C Ti Al Ti C Ti Al Ti C Ti Al Ti C Ti Al Ti C Ti Al Ti C Ti Al Ti C Ti Al Ti C Ti Ti Ti Ti Ti C C C Ti Ti Ti Ti C Ti Ti Ti Ti C C C Ti Ti Ti Ti C Ti Ti Ti Ti C C C Ti Ti Ti Ti C", "substrate_atoms": 32, "positions_from_the_learned_potential_A": [[0.01, 1.76, 7.08], [1.53, 0.88, 9.32], [-3.05, 5.29, 10.48], [0.0, 1.76, 11.63], [1.53, 0.88, 13.88], [0.0, 1.75, 16.14], [3.05, 5.28, 17.27], [1.57, 0.91, 18.44], [-1.52, 4.4, 7.08], [0.0, 3.52, 9.32], [-1.52, 2.64, 10.48], [-1.52, 4.4, 11.63], [0.0, 3.52, 13.88], [-1.53, 4.41, 16.14], [-1.52, 2.64, 17.26], [-0.0, 3.52, 18.42], [3.06, 1.76, 7.08], [4.58, 0.88, 9.32], [0.0, 5.29, 10.48], [3.05, 1.76, 11.63], [4.58, 0.88, 13.88], [3.05, 1.76, 16.12], [0.0, 5.28, 17.26], [4.53, 0.91, 18.45], [1.53, 4.4, 7.08], [3.05, 3.52, 9.32], [1.53, 2.64, 10.48], [1.53, 4.4, 11.63], [3.05, 3.52, 13.88], [1.54, 4.41, 16.14], [1.52, 2.64, 17.26], [3.06, 3.47, 18.45], [1.56, 0.9, 33.23], [3.02, 3.43, 33.24], [4.49, 0.9, 33.23], [-0.03, 3.5, 33.2], [4.55, 2.62, 32.08], [-0.03, 5.26, 32.08], [1.49, 2.62, 32.08], [3.02, 1.74, 30.9], [1.43, 4.34, 30.87], [-0.03, 1.82, 30.87], [-1.49, 4.35, 30.87], [-0.03, 3.5, 29.61], [-1.48, 2.67, 28.36], [-0.02, 5.18, 28.36], [1.42, 2.66, 28.36], [3.02, 5.26, 28.3], [1.5, 4.38, 27.15], [-0.03, 1.74, 27.15], [-1.55, 4.38, 27.14], [-0.03, 3.5, 25.99], [1.43, 0.81, 25.93], [3.02, 3.59, 25.93], [4.62, 0.82, 25.93], [3.03, 5.26, 24.68], [1.57, 4.42, 23.42], [-0.02, 1.66, 23.42], [-1.62, 4.42, 23.42], [3.03, 1.74, 23.37], [1.51, 0.86, 22.22], [3.03, 3.5, 22.22], [4.55, 0.86, 22.22], [3.03, 5.26, 21.08], [4.48, 2.58, 21.01], [3.03, 0.07, 20.99], [1.58, 2.57, 21.0], [3.04, 1.75, 19.75]], "relaxed_positions_A": [[0.01, 1.76, 7.08], [1.53, 0.88, 9.32], [-3.05, 5.29, 10.48], [0.0, 1.76, 11.63], [1.53, 0.88, 13.88], [-0.0, 1.75, 16.15], [3.05, 5.28, 17.31], [1.57, 0.9, 18.47], [-1.52, 4.4, 7.08], [0.0, 3.52, 9.32], [-1.52, 2.64, 10.48], [-1.52, 4.4, 11.63], [0.0, 3.52, 13.88], [-1.54, 4.41, 16.15], [-1.52, 2.65, 17.28], [-0.0, 3.52, 18.44], [3.06, 1.76, 7.08], [4.58, 0.88, 9.32], [0.0, 5.29, 10.48], [3.05, 1.76, 11.63], [4.58, 0.88, 13.88], [3.05, 1.76, 16.13], [-0.0, 5.28, 17.28], [4.53, 0.91, 18.47], [1.53, 4.4, 7.08], [3.05, 3.52, 9.32], [1.53, 2.64, 10.48], [1.53, 4.4, 11.63], [3.05, 3.52, 13.88], [1.53, 4.41, 16.15], [1.52, 2.65, 17.27], [3.05, 3.47, 18.47], [1.57, 0.92, 33.29], [3.03, 3.45, 33.29], [4.5, 0.92, 33.28], [-0.02, 3.52, 33.25], [4.56, 2.64, 32.13], [-0.02, 5.29, 32.13], [1.5, 2.64, 32.13], [3.03, 1.77, 30.95], [1.44, 4.37, 30.92], [-0.02, 1.85, 30.92], [-1.48, 4.37, 30.92], [-0.02, 3.53, 29.66], [-1.47, 2.69, 28.41], [-0.01, 5.21, 28.41], [1.43, 2.68, 28.41], [3.04, 5.29, 28.35], [1.51, 4.41, 27.2], [-0.02, 1.76, 27.2], [-1.54, 4.41, 27.2], [-0.02, 3.53, 26.05], [1.44, 0.84, 25.99], [3.03, 3.61, 25.98], [4.63, 0.85, 25.98], [3.04, 5.29, 24.72], [1.59, 4.45, 23.45], [-0.01, 1.67, 23.45], [-1.61, 4.45, 23.45], [3.04, 1.76, 23.39], [1.51, 0.88, 22.24], [3.04, 3.52, 22.24], [4.57, 0.88, 22.24], [3.04, 5.29, 21.1], [4.49, 2.6, 21.03], [3.04, 0.09, 21.03], [1.59, 2.6, 21.02], [3.05, 1.76, 19.77]], "largest_force_eV_per_A": 0.01}, "run_times": ["structure search with the learned potential PET-MAD and D3 (68 atoms): 124 s on 16 vCPUs (AMD EPYC).", "r²SCAN+rVV10 relaxation of a slab in our DFT code, 7 runs (32 to 68 atoms): 50 to 251 s each on 16 vCPUs (AMD EPYC, Intel Xeon).", "r²SCAN+rVV10 single point of a slab in our DFT code, 7 runs (32 to 68 atoms): 39 to 142 s each on 16 vCPUs (Intel Xeon)."]}